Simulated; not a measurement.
{"formula": "SbO(AsO4)", "space_group": "P2_12_12_1", "property": "point defect", "of": {"defect": "N on O's site", "site": ["O", "4a", 0.1869, 0.0201, 0.8061]}, "method": {"name": "HSE06 supercell at one k-point, with the atoms held where r²SCAN left them after a search in PBEsol, and corrected for its size", "program": "VASP 6.6.1, with our DFT code for the band gap and the permittivities, and pydefect 0.10.1 for the correction", "known_error": "Only two deep acceptors' levels were checked, which were 0.06 and 0.13 eV deeper than measured."}, "notes": ["Charges from +1 to −1 were calculated, in a supercell of 56 atoms whose images lie 9.8 Å apart. There, at one mean-value k-point, away from Γ, VASP relaxed eleven defect structures with PBEsol, and then, with r²SCAN, the best at each charge that the defect held. A relaxation stops, often at its first step in the second functional, once it is predicted to gain under 4 meV more in the first or 8 meV in the second, and that gain is counted. One that runs out of steps may have up to 50 meV left. The size correction (after Kumagai and Oba) uses a static permittivity of 6.5 to 8.4 by axis. Of three sites it is on the one that is lowest at a charge of −1, by 0.03 and 0.65 eV in PBEsol. Its other charges were started only there, and on another site its levels may differ. Of the five sites that O has, only three were calculated.", "VASP then ran HSE06 on three of the defect's structures and on the perfect cell, with the atoms held. Those are the states that were stable in r²SCAN or might become so, and the hybrid hasn't tested any other charge. The valence-band top is the perfect cell's highest level, moved by r²SCAN's step from its k-point to the true top, and the gap of 4.0 eV is HSE06's by our DFT code. These values leave out spin–orbit coupling, which hardly changes the ground state's gap.", "Only the nearest neighbours are listed, so longer bonds may be left out.", "The remaining notes are on the crystal's structure and ground state.", "The gap in r²SCAN is typically 20 to 30% too narrow, by our tests."], "caution": "Some of these results are doubtful; see the notes after them.", "structure": {"cell": {"a": 4.923, "b": 8.789, "c": 9.215}, "sites": [["Sb", "4a", 0.1171, 0.152, 0.3972], ["As", "4a", 0.1069, 0.5291, 0.7879], ["O", "4a", 0.0503, 0.5011, 0.9675], ["O", "4a", 0.0797, 0.8243, 0.0283], ["O", "4a", 0.1778, 0.6123, 0.2454], ["O", "4a", 0.1869, 0.0201, 0.8061], ["O", "4a", 0.2226, 0.706, 0.7494]], "relaxed_in": "r²SCAN", "starting_structure": "a calculated one from the Materials Project"}, "values": {"host_band_gap_eV": 3.97, "stable_charges": [0, -1], "further_charges_may_be_stable": true, "transition_levels": [{"charges": "0/-1", "above_valence_band_eV": 2.65, "below_conduction_band_eV": 1.32}]}, "ground_state": {"method": "r²SCAN", "program": "our DFT code", "energy_above_hull_meV_per_atom": 0, "magnetic_order": "none"}, "notes_on_the_results": {"notes": ["The study in r²SCAN has these doubts. At a charge of +1, but for the move of the valence-band top to HSE06's, holes are bound hardly more deeply than in the perfect crystal, if at all, and may lie on the host. So that charge isn't counted. Whether a charge more positive than 0 is stable isn't known, since that turns on an energy that this method can't give. The hybrid ran only on its structures, so a level beside a charge of +1 isn't settled here either.", "As the Fermi level rises through the gap, the defect's charge goes from 0 to −1. (0/−1) lies 2.65 eV above the valence-band top and 1.32 eV below the conduction-band bottom. No positive state was found to be stable in the gap.", "Counting from the valence-band top, the study from r²SCAN's energies, in the same gap, has (+1/0) at 0.16 eV; (0/−1) at 2.71 eV. Not all of that study's levels are settled.", "At a charge of −1, it has 1 As at 1.69 Å and 1 Sb at 1.94 Å, where O had 1 As at 1.69 Å and 1 Sb at 1.98 Å. At a charge of 0, with one unpaired electron and 86% of the atoms' spin on one N, it has 1 As at 1.79 Å and 1 Sb at 2.06 Å, where O had 1 As at 1.69 Å and 1 Sb at 1.98 Å.", "HSE06 often makes so wide a gap too narrow, by a few tenths of an eV or, in the widest, by over 2 eV, so levels may lie further from one edge or both than is given, and one just inside the true gap may be missed.", "The remaining notes are on the crystal's structure and ground state.", "Only estimates put some other structures of this formula higher, so one may still be lower. They rest partly on a stored DFT result in our DFT code's r²SCAN+rVV10, shifted by a fit to the scale of our DFT code's r²SCAN, and partly on a structure that a learned potential relaxed, and DFT didn't."]}, "run_times": {"this_property": ["Our DFT code, r²SCAN single point (28 atoms, 24 k-points): 16 s on 4 vCPUs (AMD EPYC).", "Our DFT code, HSE06 single point with band energies (28 atoms, 45 k-points, bands at 1 k-point): 3.5 min on 16 vCPUs (AMD EPYC).", "Our DFT code, r²SCAN single point with band energies (28 atoms, 54 k-points, bands at 4 k-points): 37 s on 4 vCPUs (AMD EPYC).", "Our DFT code, r²SCAN DFPT Γ-point phonons, permittivity and Born charges with their ground state (28 atoms, 54 k-points, further k-points of its own for the field's response): 2.5 min on 16 vCPUs (AMD EPYC).", "pydefect, finite-size charge corrections, 12 runs: 2 to 3 s each on 4 vCPUs (AMD EPYC), summing to 33 s.", "Its runs, timed or not, include those on the perfect crystal, and the semilocal search for the defect's structures."]}}